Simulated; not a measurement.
{"formula": "FeNi9In2", "space_group": "P4/mmm", "property": "relaxed structure and formation energy", "method": {"name": "r²SCAN", "program": "dft", "known_error": "On magnetic metals in our tests, it missed measured formation enthalpies by 0.08 eV per atom and volumes by 2% on average. Its competing phases and elements may have used any of our builds. Put on one zero, their energies agreed within 0.13 meV per atom in nine of ten, but about one magnetic run in fifty ended in another state."}, "notes": ["A learned potential took the relaxation's first steps, and DFT finished it. No distortion of lower symmetry was looked for, except any that an order of spins or orbitals brings, so the crystal may be unstable against one.", "The hull is built from a list of measured and predicted phases of these elements, in the same method. Most of those were relaxed by a learned potential and then loosely by DFT, which in a few left the potential's cell as it was.", "In our tests the cohesive energies of 22 transition metals missed by 0.4 eV per atom on average, and a compound carries its elements' errors in proportion.", "The states at the Fermi level are averaged over about 0.1 eV.", "A label such as Ni1 counts that element's sites, in the structure's order.", "Our list of phases has no other structure of this formula, so none was compared.", "r²SCAN puts the magnetic metals Cr, Fe and Co too low in energy beside many of their compounds, so one that has been made can seem unstable, most of all where that element is among its competing phases. In our tests, the formation energies of CoSb, Co₂P, Zr₂Co, HfCo₂, FeGe, FeSi and Cr₃Si lay about 0.1 to 0.2 eV per atom above measured ones, but those of Pt's alloys with Cr or Fe (CrPt₃, FePt, FePt₃ and Fe₃Pt) lay about as far below.", "r²SCAN can give a metal moments that are too large, or that the real one lacks, and can choose the wrong order."], "values": {"formation_energy_eV_per_atom": -0.069, "energy_above_hull_meV_per_atom": 50, "cohesive_energy_eV_per_atom": 4.35, "band_gap_eV": 0.0, "states_at_fermi_level_per_eV_per_atom": 0.54, "unenhanced_sommerfeld_coefficient_mJ_per_K2_per_mol_of_atoms": 1.26, "density_g_per_cm3": 9.34, "volume_Å3_per_atom": 12.06, "magnetic_order": "ferromagnetic", "kind_of_order_is_decided_in_this_method": true, "net_moment_μB_per_formula_unit": 7.29, "dimensions_of_bonding": 3, "is_polar": false, "nearest_neighbours_Å": {"Fe–Ni": 2.46, "Ni–Ni": 2.46, "Ni–In": 2.58}, "neighbours": {"Fe": "12 Ni (8 at 2.46 and 4 at 2.58 Å) [cuboctahedron]", "Ni1": "8 Ni at 2.46 Å and 4 Fe at 2.58 Å [cuboctahedron]", "Ni2": "8 Ni (4 at 2.58 and 4 at 2.61 Å) and 4 In at 2.62 Å [cuboctahedron]", "Ni3": "4 In at 2.58 Å and 8 Ni (4 at 2.61 and 4 at 2.65 Å) [cuboctahedron]", "Ni4": "2 Fe at 2.46 Å, 8 Ni (2 at 2.46, 4 at 2.58 and 2 at 2.65 Å) and 2 In at 2.64 Å [cuboctahedron]", "In": "12 Ni (4 at 2.58, 4 at 2.62 and 4 at 2.64 Å) [cuboctahedron]"}, "shortest_distances_of_other_pairs_Å": {"Fe–In": 3.55, "Fe–Fe": 3.65, "In–In": 3.65}, "lowest_mixture_of_other_formulas": [{"formula": "FeNi8", "space_group": "I4/mmm", "share_of_atoms": 0.6, "formation_energy_eV_per_atom": -0.06, "structure_is_from": "Alexandria"}, {"formula": "NiIn", "space_group": "P6/mmm", "share_of_atoms": 0.333, "formation_energy_eV_per_atom": -0.222, "structure_is_from": "the Materials Project"}, {"formula": "FeNi3", "space_group": "Pm-3m", "share_of_atoms": 0.067, "formation_energy_eV_per_atom": -0.13, "structure_is_from": "the Materials Project"}], "energy_above_that_mixture_meV_per_atom": 50}, "structure": {"cell": {"a": 3.649, "c": 10.868}, "sites": [["Fe", "1a", 0, 0, 0], ["Ni", "1c", 0.5, 0.5, 0], ["Ni", "2e", 0, 0.5, 0.5], ["Ni", "2h", 0.5, 0.5, 0.3287], ["Ni", "4i", 0, 0.5, 0.1515], ["In", "2g", 0, 0, 0.3269]], "relaxed_in": "r²SCAN", "before_relaxation": {"source": "a guess, made by putting other elements into a known structure and scaling its cell", "space_group": "P4/mmm", "cell": {"a": 3.625, "c": 10.843}, "sites": [["Fe", "1a", 0, 0, 0], ["Ni", "1c", 0.5, 0.5, 0], ["Ni", "2e", 0, 0.5, 0.5], ["Ni", "2h", 0.5, 0.5, 0.3302], ["Ni", "4i", 0, 0.5, 0.1592], ["In", "2g", 0, 0, 0.3328]]}}, "notes_on_the_results": {"notes": ["The formation energy is relative to ferromagnetic bcc Fe, ferromagnetic fcc Ni and tetragonal In."]}, "run_times": {"relaxation_and_ground_state": ["The learned potential PET-OMat, first guess at the structure, which DFT may not use (12 atoms): 11 s on 4 vCPUs (Intel Xeon).", "r²SCAN single point, 5 runs (12 atoms): from 11 s (256 k-points, light settings) to 26 s (392 k-points, spin-polarised, light settings) on 4 vCPUs (Intel Xeon), summing to 97 s.", "r²SCAN single point, 8 runs (spin-polarised): from 13 s (12 atoms, 588 k-points) to 57 s (48 atoms, 98 k-points, light settings) on 16 vCPUs, summing to 3.6 min.", "r²SCAN relaxation, 2 runs (spin-polarised, 5 steps): 21 s (12 atoms, 256 k-points) and 85 s (24 atoms, 128 k-points) on 16 vCPUs.", "r²SCAN relaxation (24 atoms, 128 k-points, spin-polarised, 5 steps): 11 min on 16 vCPUs (Intel Xeon).", "r²SCAN single point (24 atoms, 392 k-points, spin-polarised): 10 min on 32 vCPUs (Intel Xeon).", "r²SCAN single point (24 atoms, 392 k-points, spin-polarised): 5.8 min on 16 vCPUs (AMD EPYC).", "r²SCAN single point with band energies (12 atoms, 588 k-points, bands at 156 k-points, spin-polarised): 22 s on 16 vCPUs (AMD EPYC).", "Together these used 12 vCPU-hours."]}}